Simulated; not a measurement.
{"formula": "C12H8F3N3O", "space_group": "P-1", "property": "relaxed structure and formation energy", "method": {"name": "r²SCAN+rVV10", "program": "dft", "known_error": "On molecular and organic crystals with hydrogen in our tests, none with a Hubbard U, it put 14 formation energies 0.1 eV per atom below their measured enthalpies, and made volumes 5% too small, on average. Its competing phases and elements may have used any of our builds. Put on one zero, their energies agreed within 0.13 meV per atom in nine of ten, but about one magnetic run in fifty ended in another state."}, "notes": ["The hull is built from a list of measured and predicted phases of these elements, in the same method. Most of those were relaxed by a learned potential and then loosely by DFT, which in a few left the potential's cell as it was.", "The formation energy leaves out zero-point energy, which matters with so much hydrogen, and in our tests those of compounds rich in N–H bonds lay 0.06 to 0.19 eV per atom below their measured enthalpies.", "The cohesive energy is relative to free atoms, and not to free molecules.", "An organic compound can lie far above the hull and still keep, since its bonds change only over high barriers.", "The groups are judged by their atoms' distances, and leave out bonds to metals.", "A label such as C1 counts that element's sites, in the structure's order.", "The formation energy is relative to graphite, H₂ molecules, O₂ molecules, N₂ molecules and F₂ molecules.", "Our list of phases has no other structure of this formula, so none was compared.", "In a crystal of molecules, the gap in r²SCAN+rVV10 was typically 35 to 45% narrower than by G₀W₀ in our tests."], "values": {"formation_energy_eV_per_atom": -0.331, "energy_above_hull_meV_per_atom": 288, "cohesive_energy_eV_per_atom": 5.19, "band_gap_eV": 2.88, "gap_is_direct": false, "least_direct_gap_eV": 2.89, "density_g_per_cm3": 1.73, "volume_Å3_per_atom": 9.5, "magnetic_order": "none", "covalent_groups_of_non_metals_per_formula_unit": {"C12H8F3N3O": 1}, "dimensions_of_bonding": 0, "is_polar": false, "nearest_neighbours_Å": {"H–N": 1.02, "C–H": 1.08, "C–O": 1.23, "C–N": 1.33, "C–F": 1.34, "C–C": 1.38}, "neighbours": {"C1, C3, C10 and C12": "1 H at 1.08 Å and 2 C at 1.38 to 1.40 Å (C–C–C 120 to 121°)", "C2, C7 and C11": "1 H at 1.08 to 1.09 Å, 1 N at 1.33 Å and 1 C at 1.39 to 1.40 Å (N–C–C 121 to 122°)", "C4 and C5": "1 N at 1.34 to 1.40 Å and 2 C at 1.39 to 1.49 Å", "C6": "1 O at 1.23 Å, 1 N at 1.36 Å and 1 C at 1.49 Å", "C8": "3 C (2 at 1.39 and 1 at 1.49 Å)", "C9": "3 F (1 at 1.34, 1 at 1.35 and 1 at 1.36 Å) and 1 C at 1.49 Å", "H1, H3, H4, H5, H6, H7 and H8": "1 C at 1.08 to 1.09 Å", "H2": "1 N at 1.02 Å, facing 1 O at 2.75 Å (N–H···O 139°, beyond van der Waals contact), with 1 N to the side at 2.21 Å (N–H···N 108°)", "O": "1 C at 1.23 Å", "N1 and N3": "2 C at 1.33 to 1.34 Å (116 to 117° apart)", "N2": "1 H at 1.02 Å and 2 C at 1.36 and 1.40 Å (C–N–C 128°)", "F1, F2 and F3": "1 C at 1.34 to 1.36 Å"}, "lowest_mixture_of_other_formulas": [{"formula": "NH4HF2", "space_group": "Pmna", "share_of_atoms": 0.444, "formation_energy_eV_per_atom": -1.183, "structure_is_from": "the Materials Project"}, {"formula": "C", "share_of_atoms": 0.417}, {"formula": "C3H3O3N3", "space_group": "C2/c", "share_of_atoms": 0.074, "formation_energy_eV_per_atom": -0.711, "structure_is_from": "the Materials Project"}, {"formula": "N2", "space_group": "P4_2/mnm", "share_of_atoms": 0.037, "formation_energy_eV_per_atom": -0.047, "structure_is_from": "the Materials Project"}, {"formula": "CO2", "space_group": "Pa-3", "share_of_atoms": 0.028, "formation_energy_eV_per_atom": -1.384, "structure_is_from": "the Materials Project"}], "energy_above_that_mixture_meV_per_atom": 288}, "structure": {"cell": {"a": 5.845, "b": 7.312, "c": 13.097, "alpha": 79.22, "beta": 86.43, "gamma": 68.96}, "sites": [["C", "2i", 0.0092, 0.01, 0.2089], ["C", "2i", 0.0216, 0.5259, 0.2248], ["C", "2i", 0.0795, 0.908, 0.3089], ["C", "2i", 0.0984, 0.1164, 0.6187], ["C", "2i", 0.1771, 0.5928, 0.6396], ["C", "2i", 0.1789, 0.7047, 0.5319], ["C", "2i", 0.1964, 0.3938, 0.8324], ["C", "2i", 0.2366, 0.9092, 0.8198], ["C", "2i", 0.3078, 0.8117, 0.9296], ["C", "2i", 0.346, 0.0326, 0.6476], ["C", "2i", 0.3945, 0.5117, 0.6968], ["C", "2i", 0.4142, 0.93, 0.7472], ["H", "2i", 0.1485, 0.0224, 0.1525], ["H", "2i", 0.18, 0.2534, 0.4754], ["H", "2i", 0.1887, 0.544, 0.1916], ["H", "2i", 0.2016, 0.3136, 0.9112], ["H", "2i", 0.2706, 0.8436, 0.3301], ["H", "2i", 0.3935, 0.1357, 0.2319], ["H", "2i", 0.4835, 0.051, 0.5914], ["H", "2i", 0.4394, 0.4704, 0.3374], ["O", "2i", 0.3664, 0.7287, 0.4953], ["N", "2i", 0.0316, 0.4261, 0.3215], ["N", "2i", 0.0416, 0.2244, 0.5181], ["N", "2i", 0.405, 0.4117, 0.7936], ["F", "2i", 0.1655, 0.7087, 0.9731], ["F", "2i", 0.2865, 0.9479, 0.9908], ["F", "2i", 0.4579, 0.3137, 0.0614]], "relaxed_in": "r²SCAN+rVV10", "before_relaxation": {"source": "a measured one from the Crystallography Open Database", "space_group": "P-1", "cell": {"a": 5.888, "b": 7.526, "c": 13.276, "alpha": 78.35, "beta": 86.46, "gamma": 70.15}, "sites": [["C", "2i", 0.0035, 0.0075, 0.2085], ["C", "2i", 0.0235, 0.523, 0.2274], ["C", "2i", 0.0729, 0.9053, 0.3074], ["C", "2i", 0.1025, 0.1151, 0.6199], ["C", "2i", 0.1716, 0.5956, 0.6374], ["C", "2i", 0.1718, 0.7071, 0.5302], ["C", "2i", 0.1928, 0.3963, 0.8278], ["C", "2i", 0.2387, 0.9104, 0.8185], ["C", "2i", 0.3091, 0.8115, 0.927], ["C", "2i", 0.3452, 0.0316, 0.6469], ["C", "2i", 0.386, 0.5147, 0.6923], ["C", "2i", 0.4126, 0.9291, 0.7459], ["H", "2i", 0.123, 0.0211, 0.1589], ["H", "2i", 0.1657, 0.2508, 0.4843], ["H", "2i", 0.1661, 0.5398, 0.196], ["H", "2i", 0.1928, 0.3262, 0.8959], ["H", "2i", 0.2393, 0.8495, 0.3255], ["H", "2i", 0.4211, 0.1286, 0.236], ["H", "2i", 0.4653, 0.0446, 0.5976], ["H", "2i", 0.4714, 0.4688, 0.3392], ["O", "2i", 0.3569, 0.7324, 0.4932], ["N", "2i", 0.0358, 0.4224, 0.3234], ["N", "2i", 0.0457, 0.224, 0.5193], ["N", "2i", 0.3998, 0.4137, 0.7886], ["F", "2i", 0.1694, 0.7092, 0.9695], ["F", "2i", 0.2905, 0.9383, 0.9883], ["F", "2i", 0.4627, 0.3072, 0.064]]}}, "measured": ["Measured at 120 K: a = 5.888 Å, b = 7.526 Å, c = 13.276 Å, α = 78.35°, β = 86.46° and γ = 70.15° (Wardell et al., Acta Crystallographica B, 2008; COD 2103057). The relaxed volume is 5.3% smaller. In the measured cell, the relaxed fractional coordinates put every atom but H within 0.09 Å of its measured place, and every H within 0.21 Å. A measured place of H is often rough, above all where it was found with X-rays, which hardly see H and put it too near the atom that it is bonded to."], "notes_on_the_results": {"notes": ["DFT reaches this structure both by itself and after a learned potential has taken the relaxation's first steps. No distortion of lower symmetry was looked for, except any that an order of spins or orbitals brings, so the crystal may be unstable against one.", "Its volume ends 5% smaller than in the measured structure from which it began. The calculation leaves out thermal and zero-point expansion.", "The strongest bonds, judged by their lengths, form separate C₁₂H₈ON₃F₃ groups, and the shortest contact between those is H–O at 2.20 Å. Between atoms other than H it is F–F at 2.84 Å.", "No moments survive from a start with parallel spins.", "The band gap is indirect, from the zone-boundary point k = (0, 0.5, 0.5) to the zone-boundary point k = (0, 0, 0.5). The least direct gap lies at the zone-boundary point k = (0, 0, 0.5). Here k is in the reciprocal axes of the conventional cell."]}, "run_times": {"relaxation_and_ground_state": ["The learned potential PET-MAD, first guess at the structure, which DFT may not use (54 atoms): 49 s on 4 vCPUs (AMD EPYC).", "r²SCAN+rVV10 single point, 2 runs (54 atoms, 24 k-points, spin-polarised): 23 to 24 s each on 16 vCPUs (Intel Xeon).", "r²SCAN+rVV10 relaxation, 4 runs (54 atoms): from 12 s (24 k-points, 2 steps) to 48 s (96 k-points, 2 steps) on 16 vCPUs (Intel Xeon), summing to 2.2 min.", "r²SCAN+rVV10 single point with band energies, 2 runs (54 atoms, 24 k-points): 19 s (bands at 30 k-points) and 31 s (bands at 87 k-points) on 16 vCPUs (Intel Xeon).", "Together these used 65 vCPU-minutes."]}}